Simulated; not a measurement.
{"formula": "ScMoB4", "space_group": "Immm", "property": "relaxed structure and formation energy", "method": {"name": "r²SCAN", "program": "dft", "known_error": "On alloys and other crystals with few anions or none in our tests, it missed measured formation enthalpies by 0.05 eV per atom and volumes by 1.5% on average. Its competing phases and elements may have used any of our builds. Put on one zero, their energies agreed within 0.13 meV per atom in nine of ten, but about one magnetic run in fifty ended in another state."}, "notes": ["A learned potential took the relaxation's first steps, and DFT finished it. No distortion of lower symmetry was looked for, except any that an order of spins or orbitals brings, so the crystal may be unstable against one.", "The hull is built from a list of measured and predicted phases of these elements, in the same method. Most of those were relaxed by a learned potential and then loosely by DFT, which in a few left the potential's cell as it was.", "In our tests the cohesive energies of 22 transition metals missed by 0.4 eV per atom on average, and a compound carries its elements' errors in proportion.", "The states at the Fermi level are averaged over about 0.1 eV.", "The formation energy is relative to hcp Sc (ferromagnetic in r²SCAN, unlike the real metal; the moments lower that metal by about 40 meV per Sc atom), bcc Mo and α-rhombohedral B."], "values": {"formation_energy_eV_per_atom": -0.741, "energy_above_hull_meV_per_atom": 35, "cohesive_energy_eV_per_atom": 6.48, "band_gap_eV": 0.0, "states_at_fermi_level_per_eV_per_atom": 0.31, "unenhanced_sommerfeld_coefficient_mJ_per_K2_per_mol_of_atoms": 0.73, "density_g_per_cm3": 5.59, "volume_Å3_per_atom": 9.11, "magnetic_order": "none", "dimensions_of_bonding": 3, "is_polar": false, "nearest_neighbours_Å": {"B–B": 1.74, "Sc–B": 2.43, "Mo–B": 2.44}, "neighbours": {"Sc": "12 B (8 at 2.43 and 4 at 2.45 Å), 6 Mo (4 at 3.06 and 2 at 3.35 Å) and 2 Sc at 3.08 Å", "Mo": "12 B at 2.44 Å, 6 Sc (4 at 3.06 and 2 at 3.35 Å) and 2 Mo at 3.08 Å", "B": "3 B (1 at 1.74 and 2 at 1.79 Å), 3 Sc (2 at 2.43 and 1 at 2.45 Å) and 3 Mo at 2.44 Å"}, "lowest_mixture_of_other_formulas": [{"formula": "Sc2MoB6", "space_group": "R-3m", "share_of_atoms": 0.75, "formation_energy_eV_per_atom": -0.885, "structure_is_from": "our own calculations"}, {"formula": "MoB2", "space_group": "R-3m", "share_of_atoms": 0.25, "formation_energy_eV_per_atom": -0.449, "structure_is_from": "the Materials Project"}], "energy_above_that_mixture_meV_per_atom": 35}, "structure": {"cell": {"a": 3.08, "b": 5.298, "c": 6.701}, "sites": [["Sc", "2a", 0, 0, 0], ["Mo", "2c", 0.5, 0.5, 0], ["B", "8l", 0, 0.3359, 0.2515]], "relaxed_in": "r²SCAN", "before_relaxation": {"source": "a calculated one from the Open Quantum Materials Database", "space_group": "Immm", "cell": {"a": 3.09, "b": 5.309, "c": 6.675}, "sites": [["Sc", "2a", 0, 0, 0], ["Mo", "2c", 0.5, 0.5, 0], ["B", "8l", 0, 0.3356, 0.2515]]}}, "notes_on_the_results": {"notes": ["Learned potentials relaxed some other structures of this formula and put them higher, and DFT didn't calculate them. The nearest is in space group Pbam, and is estimated to lie about 70 meV per atom higher.", "The relaxed crystal is itself among the listed phases, one from OQMD.", "No lower state came from starting with parallel or opposed spins."]}, "run_times": {"relaxation_and_ground_state": ["The learned potential PET-MAD, first guess at the structure, which DFT may not use (6 atoms): 11 s on 4 vCPUs (Intel Xeon).", "r²SCAN single point, 11 runs: from 4 s (6 atoms, 576 k-points, light settings) to 22 s (12 atoms, 320 k-points, spin-polarised, light settings) on 4 vCPUs, summing to 1.9 min.", "r²SCAN relaxation (6 atoms, 720 k-points, 6 steps): 30 s on 4 vCPUs (AMD EPYC 7R43).", "r²SCAN single point with band energies (6 atoms, 864 k-points, bands at 645 k-points): 15 s on 4 vCPUs (Intel Xeon 6975P-C).", "Together these used 11 vCPU-minutes."]}}